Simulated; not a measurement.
{"film": "amorphous In–Ga–Zn oxide (In:Ga:Zn = 1:3:2)", "defect": "an oxygen vacancy", "method": "Plane-wave PAW DFT in VASP 6.6.1, with the potentials In_d, Ga_d_GW, Zn, O and H, at 450 eV, in a periodic amorphous cell of about 72 metal atoms, made self-consistent at the one k-point (¼, ¼, ¼). Each run begins with a rough one in PBEsol, which in a charged cell gives a BRMIX warning, as it starts from neutral atoms. Every run is a single point at a structure that r²SCAN relaxed in our DFT code, in a cell that a learned potential had quenched. A defect's structure is a minimum from a search about one site. It needn't be the lowest there, nor its charge the stable one. The cell has one defect for about 100 O, and a uniform background cancels any charge. Its O are matched to the perfect film's by the least movement, which also names any vacant site, and a distance from the defect is from the nearest of that site and its H. The O K edge is the absorption of X-rays by one O's 1s electron, in the dipole approximation, as the mean of three polarisations. The cell is made self-consistent, without spin, with a whole 1s electron or half of one taken from that O and from the cell, in the meta-GGA r²SCAN or LAK. With that density held, the empty levels are found at four special k-points. A line's energy is its level, plus the cost in total energy of the whole hole in the same functional, plus one constant for each method, which puts crystalline ZnO's highest peak at 537.6 eV, the median of seven published spectra, which span 1.1 eV. Lines are Gaussians, 1 eV wide at half height, and there are no vibrations or excitations of a second electron. Everything is for 528 to 548 eV. The edge is where the cross-section first reaches 0.25 Mb, the mean energy is weighted by it, and a peak is a maximum that stands out by 3% of the highest. An initial-state shift is the depth of r²SCAN's 1s level with no hole, less the mean in the perfect cell. For that, the levels of the half of the atoms that lie furthest from the defect are aligned with the perfect cell's. The O is the hydroxyl's, or at a vacancy the one within 4 Å whose level the vacancy changes most, up or down. It's compared with the O at the same site of the perfect film. A film's spectrum would be the mean over all its O. The initial-state shifts aren't corrected for the charged defect's periodic images or background. In, Ga and Zn count as bonded to O within 2.65, 2.35 and 2.5 Å, and to H within 2.45, 2.2 and 2.25, and H to O within 1.3.", "film's_making": "The film is modelled by 8 cubic, periodic and stoichiometric cells of 168 atoms, with no surface and no hydrogen of their own. A learned potential cooled each from a melt, at 10 K/ps from 1,900 to 700 K, at no pressure. r²SCAN relaxed the cells to zero pressure, though a cube keeps a shear stress of about 1 GPa, and aged them: it put a vacancy (neutral, and +2) or a proton at each O, or a hydride beside each metal atom, relaxed, undid that and relaxed again, and kept any form that was over 0.04 eV lower with no O–O or metal–metal bond. A wider search can still find lower ones. A sputtered or ALD film isn't made so, and its structure may differ.", "known_errors": "At three sites in r²SCAN with a whole hole, a 3×3×3 mesh in place of the four k-points changed the cross-section by 1% on average, and moved the edge and peaks by at most 0.1 eV, though a faint peak can come or go. No larger cell was tried, and no second code has repeated a spectrum.", "lab_check": "Six measured peaks of crystalline β-Ga₂O₃, In₂O₃ and Mg(OH)₂ were compared with our nearest ones. On the scale that we had fixed beforehand, from the highest peaks of ZnO and MgO, r²SCAN's with a whole hole were 1.0 eV off on average, or 30% of the peaks' spacing, which misses our bar of 15%. That matched different peaks of MgO, so after seeing the spectra we set the scale here on ZnO alone. On it the miss is 0.5 eV (15%) with a whole hole in either functional, which is no fresh test. Half a hole does as well on the oxides, but gives no separate first peak in the hydroxide. The heights weren't checked, and we found no measured spectrum of a film like these or of a defect.", "series": "O K edges: oxygen vacancies in amorphous In–Ga–Zn oxide (In:Ga:Zn = 1:3:2)", "cell": {"name": "cell 4, site 130", "atoms_with_no_defect": "In12 Ga36 Zn24 O96", "side_Å": 12.92, "film's_density_g/cm³": 5.48}, "charge": "+2", "metals_about_the_vacant_site_in_the_perfect_film": "InGaZn", "atoms_within_4_Å_of_the_defect_or_described_below,_by_their_numbers_in_this_cell,_xyz_in_Å": "the vacant site: 0.00 0.00 0.00; In 9: -1.23 -1.76 1.06; Zn 70: 0.43 2.33 -0.46; O 110: -0.54 -2.26 -0.86; O 100: -1.41 2.45 0.37; O 140: 0.98 -2.10 1.69; O 105: -2.01 -0.19 2.23; Ga 22: 2.50 -1.04 1.77; Ga 40: 1.01 -2.28 -2.14; O 85: 1.04 -0.64 -3.06; O 74: 2.32 -2.22 -0.80; O 130: 0.22 2.34 -2.35; O 135: 1.07 2.92 1.28; In 3: -0.60 0.69 -3.24; O 145: 3.33 -0.01 0.50; Zn 68: -2.64 1.51 1.60; O 147: 1.99 0.17 3.09; O 157: -2.11 -0.66 -2.95; O 131: 2.65 2.58 -0.98", "about_this_form": ["The film doesn't go back once this defect is undone, so its changes include a lasting rearrangement."], "O": "atom 74", "is": "the most changed O within 4 Å", "neighbours_(and_how_many_O_each_metal_has)": "Ga at 1.82 Å (4 O), Ga at 1.87 Å (5 O), Zn at 2.01 Å (5 O)", "from_the_defect_Å": 3.31, "in_the_perfect_film": "Ga at 1.88 Å (4 O), Ga at 1.91 Å (4 O), Ga at 2.10 Å (5 O), Zn at 2.13 Å (5 O)", "moved_from_there_Å": 0.53, "initial-state_shift_in_r²SCAN_eV": -0.52, "of_which_the_change_from_the_perfect_film_eV": -0.92, "absorption_in_the_perfect_film": {"cross-section_in_Mb_at_every_0.5_eV_from_528_eV": {"r²SCAN, whole hole": "0.00 0.00 0.00 0.00 0.00 0.00 0.00 0.01 0.05 0.13 0.26 0.48 0.76 1.04 1.22 1.16 0.98 0.86 0.86 0.91 1.02 1.12 1.10 0.96 0.75 0.54 0.46 0.44 0.41 0.36 0.31 0.29 0.30 0.31 0.31 0.31 0.31 0.32 0.30 0.31 0.33", "r²SCAN, half a hole": "0.00 0.00 0.00 0.00 0.00 0.00 0.01 0.03 0.07 0.13 0.23 0.37 0.55 0.82 1.10 1.16 1.02 0.95 0.92 0.96 1.13 1.30 1.38 1.39 1.14 0.83 0.70 0.65 0.59 0.51 0.44 0.40 0.38 0.36 0.36 0.37 0.38 0.38 0.37 0.37 0.36", "LAK, whole hole": "0.00 0.00 0.00 0.00 0.00 0.00 0.00 0.02 0.06 0.14 0.28 0.49 0.74 0.99 1.15 1.12 0.97 0.85 0.82 0.86 0.96 1.07 1.05 0.92 0.72 0.52 0.44 0.43 0.41 0.36 0.31 0.30 0.30 0.31 0.30 0.30 0.31 0.31 0.30 0.31 0.32"}, "peaks_in_eV_(and_Mb)": {"r²SCAN, whole hole": "535.1 (1.22), 538.7 (1.13)", "r²SCAN, half a hole": "535.3 (1.17), 539.3 (1.41)", "LAK, whole hole": "535.1 (1.15), 538.7 (1.08)"}, "edge_eV": {"r²SCAN, whole hole": 532.98, "r²SCAN, half a hole": 533.09, "LAK, whole hole": 532.92}, "mean_energy_eV": {"r²SCAN, whole hole": 538.73, "r²SCAN, half a hole": 539.21, "LAK, whole hole": 538.73}}, "absorption_with_the_defect": {"cross-section_in_Mb_at_every_0.5_eV_from_528_eV": {"r²SCAN, whole hole": "0.00 0.00 0.00 0.00 0.00 0.00 0.02 0.07 0.18 0.32 0.48 0.75 1.00 0.94 0.71 0.61 0.67 0.81 0.92 0.89 0.77 0.72 0.72 0.74 0.80 0.80 0.74 0.65 0.56 0.46 0.40 0.38 0.40 0.40 0.36 0.35 0.33 0.30 0.28 0.29 0.28", "r²SCAN, half a hole": "0.00 0.00 0.00 0.00 0.01 0.02 0.05 0.10 0.16 0.24 0.40 0.66 0.89 0.88 0.70 0.63 0.68 0.83 0.98 0.96 0.89 0.86 0.83 0.89 0.98 1.01 1.00 0.95 0.78 0.62 0.53 0.53 0.52 0.48 0.47 0.45 0.40 0.36 0.35 0.33 0.30", "LAK, whole hole": "0.00 0.00 0.00 0.00 0.00 0.01 0.03 0.09 0.21 0.34 0.49 0.76 0.96 0.85 0.66 0.61 0.71 0.85 0.89 0.80 0.70 0.69 0.70 0.72 0.78 0.78 0.71 0.63 0.55 0.46 0.39 0.36 0.38 0.38 0.35 0.34 0.32 0.29 0.28 0.29 0.26"}, "peaks_in_eV_(and_Mb)": {"r²SCAN, whole hole": "534.1 (1.02), 537.1 (0.93), 540.2 (0.81)", "r²SCAN, half a hole": "534.2 (0.92), 537.1 (0.99), 540.5 (1.01)", "LAK, whole hole": "534.0 (0.96), 536.9 (0.89), 540.2 (0.79)"}, "edge_eV": {"r²SCAN, whole hole": 532.26, "r²SCAN, half a hole": 532.55, "LAK, whole hole": 532.15}, "mean_energy_eV": {"r²SCAN, whole hole": 538.88, "r²SCAN, half a hole": 539.35, "LAK, whole hole": 538.84}}, "change_from_the_perfect_film_eV": {"edge": {"r²SCAN, whole hole": -0.72, "r²SCAN, half a hole": -0.53, "LAK, whole hole": -0.77}, "mean energy": {"r²SCAN, whole hole": 0.15, "r²SCAN, half a hole": 0.14, "LAK, whole hole": 0.12}}, "run_times": ["r²SCAN ground state, with core levels and field gradients, in VASP, 2 runs (167 to 168 atoms): 667 to 820 s each on 16 vCPUs (Intel Xeon).", "r²SCAN single point with a core hole, and its absorption at that density, in VASP, 2 runs (167 to 168 atoms): 2,037 to 2,390 s each on 16 vCPUs (Intel Xeon).", "r²SCAN single point with half a core hole, and its absorption at that density, in VASP, 2 runs (167 to 168 atoms): 1,776 to 2,969 s each on 16 vCPUs (AMD EPYC, Intel Xeon).", "LAK single point with a core hole, and its absorption at that density, in VASP, 2 runs (167 to 168 atoms): 1,779 to 3,029 s each on 16 vCPUs (AMD EPYC).", "LAK ground state, with core levels and field gradients, in VASP, 2 runs (167 to 168 atoms): 602 to 727 s each on 16 vCPUs (Intel Xeon)."]}